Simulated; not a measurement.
{"formula": "Ca2ScRh5B2", "space_group": "P4/mbm", "property": "electric field gradients and quadrupole couplings", "method": {"name": "r²SCAN", "program": "dft", "known_error": "In our tests on 74 crystals, 83 quadrupole couplings of various elements lay typically 10% from the measured ones, and within 25% four times in five, though small ones can be far off."}, "notes": ["The gradients are for atoms at rest. Vzz is the tensor's principal value of largest size. A coupling is the size of eQVzz/h, for the isotope's tabulated quadrupole moment Q (Stone, IAEA, INDC(NDS)-0833, 2021). A site's number counts its element's sites in the structure's order."], "caution": "Some of these results are doubtful; see the notes after them.", "structure": {"cell": {"a": 9.819, "c": 3.037}, "sites": [["Ca", "4g", 0.1768, 0.6768, 0], ["Sc", "2a", 0, 0, 0], ["Rh", "2c", 0, 0.5, 0.5], ["Rh", "8j", 0.07, 0.2269, 0.5], ["B", "4g", 0.3786, 0.8786, 0]], "relaxed_in": "r²SCAN", "starting_structure": "a calculated one from the Alexandria database"}, "values": {"sites": {"Ca": {"Vzz_1e21_V_per_m2": 4.59, "asymmetry": 0.22, "isotope": "43Ca", "quadrupole_coupling_size_MHz": 4.53, "highest_NQR_line_MHz": 0.966}, "Sc": {"Vzz_1e21_V_per_m2": -0.96, "asymmetry": 0.0, "isotope": "45Sc", "quadrupole_coupling_size_MHz": 5.09, "highest_NQR_line_MHz": 1.09}, "Rh1": {"Vzz_1e21_V_per_m2": -7.55, "asymmetry": 0.05}, "Rh2": {"Vzz_1e21_V_per_m2": 1.22, "asymmetry": 0.0}, "B": {"Vzz_1e21_V_per_m2": 0.2, "asymmetry": 0.28, "Vzz_axis": "at right angles to c", "isotope": "11B", "quadrupole_coupling_size_MHz": 0.198, "highest_NQR_line_MHz": 0.1}}}, "ground_state": {"method": "r²SCAN", "program": "dft", "energy_above_hull_meV_per_atom": 36, "magnetic_order": "none"}, "notes_on_the_results": {"notes": ["By Löwdin's projections, B's p orbital along the axis of Vzz holds 0.83 electrons, and the two across it 0.83 each on average. These counts move charge from anions to cations, so they compare only between sites with like neighbours, and to about 0.03 electron. In our tests an imbalance of under 0.2 electron followed the gradient poorly.", "At Ca, Sc, Rh1 and Rh2, a coarser mesh of k-points may change the gradient by up to a quarter, or by 0.04 × 10²¹ V/m² where it is small."]}, "run_times": {"this_property": ["r²SCAN single point with electric field gradients, 2 runs (20 atoms): 13 s (288 k-points) and 27 s (650 k-points) on 16 vCPUs (Intel Xeon).", "r²SCAN single point (20 atoms, 288 k-points): 21 s on 16 vCPUs (Intel Xeon).", "Together these used 16 vCPU-minutes."]}}